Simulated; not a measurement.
{"material": "amorphous Hf₅₉Al₁₈Zr₁₈Ti₅ oxide", "nominal_atomic_percent": {"Al": 6.19, "Hf": 20.27, "O": 65.64, "Ti": 1.72, "Zr": 6.19}, "how_its_cells_were_made": "The learned potential PET-MAD-S 1.6 cooled 6 melts of about 99 atoms (starting temperature 3900 to 4400 K) at 86 to 96 K/ps, with its pressure corrected to DFT's, to 45% of their starting temperature, and then to 300 K in a few ps. VASP, in r²SCAN+rVV10 without spin, then relaxed each glass's atoms and volume at 0 K. Springs kept the hot anions from pairing. So fast a quench leaves more disorder than a real glass has, and the composition may really crystallise or unmix.", "cell": "Number 5 of 6. One cell's values scatter about the glass's.", "atoms_in_the_cell": {"Al": 6, "Hf": 20, "O": 65, "Ti": 2, "Zr": 6}, "structure": {"method": "A learned potential's quench, last relaxed in r²SCAN+rVV10 by our DFT code.", "cubic_cell_side_angstrom": 10.461, "positions_angstrom": {"Al": [[6.44, 8.37, 9.75], [9.87, 2.05, 4.53], [6.29, 8.59, 7.1], [6.61, 1.8, 0.8], [2.21, 0.21, 7.41], [4.12, 9.53, 9.23]], "Hf": [[10.04, 4.76, 9.55], [2.85, 5.14, 10.08], [4.63, 3.73, 2.02], [3.14, 1.23, 4.47], [1.29, 9.56, 1.61], [4.61, 9.88, 1.81], [3.3, 6.5, 2.91], [4.8, 8.74, 4.88], [8.47, 3.29, 6.86], [1.41, 8.64, 5.04], [8.36, 6.63, 7.42], [1.29, 7.71, 8.65], [10.02, 1.63, 10.27], [2.96, 1.58, 10.15], [0.27, 5.67, 5.4], [6.24, 4.02, 9.2], [1.33, 2.94, 2.29], [5.96, 4.13, 5.09], [0.24, 6.36, 2.01], [6.67, 1.17, 4.16]], "O": [[6.97, 5.2, 3.52], [6.31, 2.0, 9.42], [4.43, 4.85, 3.7], [0.97, 6.17, 10.28], [5.88, 9.67, 8.57], [9.95, 8.14, 1.5], [3.0, 6.63, 8.71], [0.89, 9.04, 10.09], [9.75, 0.02, 1.1], [4.08, 5.6, 1.22], [3.0, 9.85, 5.53], [9.12, 5.34, 0.94], [8.07, 8.76, 7.09], [9.75, 2.91, 2.94], [1.35, 7.24, 6.6], [7.69, 5.18, 6.05], [7.82, 7.96, 3.15], [4.59, 8.05, 6.85], [9.46, 5.56, 3.5], [1.42, 1.33, 8.74], [8.33, 2.31, 0.75], [6.38, 3.31, 7.25], [4.95, 5.23, 6.32], [6.65, 7.2, 8.45], [4.94, 0.11, 3.78], [4.95, 8.58, 0.13], [4.71, 8.08, 2.9], [10.08, 5.39, 7.48], [6.28, 2.76, 2.96], [3.95, 0.83, 8.46], [6.0, 10.16, 6.01], [0.7, 9.74, 6.71], [2.08, 7.66, 1.77], [4.82, 1.45, 1.0], [0.3, 9.44, 3.53], [9.71, 2.91, 8.54], [6.52, 7.59, 5.38], [7.76, 1.28, 7.2], [2.99, 3.33, 0.68], [2.03, 4.73, 6.1], [1.15, 1.74, 4.02], [4.37, 4.39, 9.03], [10.03, 1.64, 6.3], [9.29, 7.14, 5.58], [6.34, 3.88, 0.79], [7.74, 8.74, 0.34], [2.81, 10.2, 2.83], [0.28, 3.42, 0.47], [5.09, 2.13, 5.37], [3.28, 7.34, 4.84], [1.71, 4.94, 2.39], [1.36, 1.25, 1.01], [2.69, 9.16, 8.26], [3.16, 10.12, 0.28], [2.47, 1.73, 6.39], [3.27, 2.59, 3.03], [10.16, 3.74, 5.52], [7.76, 2.78, 4.98], [9.63, 7.56, 8.87], [1.6, 4.1, 8.8], [9.3, 0.02, 9.08], [8.03, 4.92, 8.79], [1.11, 6.86, 3.94], [8.65, 0.5, 4.23], [6.88, 0.28, 2.11]], "Ti": [[7.84, 6.66, 4.37], [9.44, 8.91, 10.18]], "Zr": [[3.46, 6.31, 6.71], [8.71, 9.61, 2.62], [5.77, 1.28, 7.44], [8.23, 4.1, 2.27], [9.22, 10.36, 7.09], [1.15, 3.09, 7.1]]}}, "density": {"method": "The volume that VASP's r²SCAN+rVV10 gave after the learned potential's quench.", "known_error": "It was 4% from the measured density (root mean square) in 45 oxide glasses and dense films.", "g_per_cm3": 7.85}, "thermal_conductivity": {"method": "Calculated by the harmonic theory of Allen and Feldman, in r²SCAN+rVV10 without spin, by our plane-wave PAW DFT code. That relaxed the cell's atoms again at its volume, to 0.003 eV/Å, and found its force constants by perturbation theory, at 500 eV and Γ. They were interpolated to 4×4×4 wavevectors, with the long-ranged forces of the Born charges. A mode's diffusivity sums its couplings to the others by the heat flux, and we gave that sum's delta function a Gaussian's standard deviation of 1.2 meV, which is four spacings of the lower half of the modes. The modes have Bose–Einstein statistics, and the structure is frozen at every temperature. Anharmonicity, the long free paths of sound waves, any electrons' heat and a film's interfaces are left out.", "known_error": "It usually reads low, and it failed its check on films. For about 55 bulk oxide glasses at room temperature, it gave a median 0.8 of the measured value, and 0.65 to 1.1 for eight in ten. About a quarter of those were measured as diffusivities, which we multiplied by our own heat capacities. For 19 oxide and nitride films the median was 0.8 too, but that range was 0.5 to 1.6, and it predicted the changes between one laboratory's films no better than assuming none. In–Zn and In–Ga–Zn oxides read 0.45 to 0.75, and no oxide of Hf or Zr could be checked. Other temperatures are nearly unchecked, and the cold values can be much lower still, as Si₃N₄'s was at 100 K.", "at_300_k_w_per_m_k": 0.944, "along_x_y_and_z_at_300_k_w_per_m_k": [0.958, 0.905, 0.969], "by_temperature_w_per_m_k": {"100 K": 0.417, "150 K": 0.604, "200 K": 0.753, "250 K": 0.864, "300 K": 0.944, "400 K": 1.05, "500 K": 1.1, "600 K": 1.14}}, "dielectric_response": {"method": "Perturbation theory in r²SCAN+rVV10 by our DFT code, on a shifted 2×2×2 mesh, with the ions' part from the harmonic modes at Γ. One soft mode can dominate that part in a cell.", "known_error": "These weren't themselves checked against measurements. In 356 oxide cells both constants were a median 2% above those of a method in VASP, whose static constant erred by about 25% against measured oxides. That one was 1.6 to 1.8 times too high for five of nine films with much La or Zr, and only 0.4 to 0.6 of the four highest measured constants, those of Nb₂O₅, SrTa₂O₆, LaLuO₃ and a bismuth borate.", "electronic_dielectric_constant": 4.42, "static_dielectric_constant": 22.2, "mean_born_charges_e": {"Al": 3.14, "Hf": 4.99, "O": -2.45, "Ti": 4.9, "Zr": 5.17}}, "run_times": ["r²SCAN+rVV10 relaxation, perturbation theory with a field and Allen–Feldman sums in our DFT code (99 atoms): 730 s on 16 vCPUs (AMD EPYC)."]}